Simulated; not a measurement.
{"formula": "CaAgAs", "space_group": "P6_3/mmc", "property": "relaxed structure and formation energy", "method": {"name": "r²SCAN", "program": "dft", "known_error": "On compounds other than oxides and halides in our tests, it missed measured formation enthalpies by 0.06 eV per atom and volumes by 1.6% on average. Its competing phases and elements may have used any of our builds. Put on one zero, their energies agreed within 0.13 meV per atom in nine of ten, but about one magnetic run in fifty ended in another state."}, "notes": ["A learned potential took the relaxation's first steps, and DFT finished it. No distortion of lower symmetry was looked for, except any that an order of spins or orbitals brings, so the crystal may be unstable against one.", "The hull is built from a list of measured and predicted phases of these elements, in the same method. Most of those were relaxed by a learned potential and then loosely by DFT, which in a few left the potential's cell as it was.", "In our tests the cohesive energies of 22 transition metals missed by 0.4 eV per atom on average, and a compound carries its elements' errors in proportion.", "The formation energy is relative to fcc Ca, fcc Ag and black As (not its usual form)."], "caution": "Some of these results are doubtful; see the notes after them.", "structure": {"cell": {"a": 4.459, "c": 7.785}, "sites": [["Ca", "2a", 0, 0, 0], ["Ag", "2c", "1/3", "2/3", 0.25], ["As", "2d", "1/3", "2/3", 0.75]], "relaxed_in": "r²SCAN", "before_relaxation": {"source": "a calculated one from the Open Quantum Materials Database", "space_group": "P6_3/mmc", "cell": {"a": 4.482, "c": 7.809}, "sites": [["Ca", "2a", 0, 0, 0], ["Ag", "2c", "1/3", "2/3", 0.25], ["As", "2d", "1/3", "2/3", 0.75]]}}, "values": {"formation_energy_eV_per_atom": -0.86, "energy_above_hull_meV_per_atom": 42, "cohesive_energy_eV_per_atom": 3.47, "band_gap_eV": 0.07, "gap_is_direct": true, "least_direct_gap_eV": 0.07, "density_g_per_cm3": 5.52, "volume_Å3_per_atom": 22.35, "magnetic_order": "none", "dimensions_of_bonding": 3, "is_polar": false, "nearest_neighbours_Å": {"Ag–As": 2.57, "Ca–Ag": 3.23}, "neighbours": {"Ca": "6 Ag at 3.23 Å and 6 As at 3.23 Å [CaAs₆ octahedron]", "Ag": "3 As at 2.57 Å and 6 Ca at 3.23 Å [AgAs₃ trigonal plane]", "As": "3 Ag at 2.57 Å and 6 Ca at 3.23 Å"}, "shortest_distances_of_other_pairs_Å": {"Ca–Ca": 3.89}, "lowest_mixture_of_other_formulas": [{"formula": "CaAs", "space_group": "P-62m", "share_of_atoms": 0.667, "formation_energy_eV_per_atom": -1.288, "structure_is_from": "the Materials Project"}, {"formula": "Ag", "share_of_atoms": 0.333}], "energy_above_that_mixture_meV_per_atom": -2}, "measured": ["Measured on CaAgAs (P-62m): volume 21.32 Å³/atom (diffraction)."], "notes_on_the_results": {"notes": ["With a gap as narrow as this crystal's, r²SCAN can put the wrong valley lowest, as it does in Ge.", "Through its 6 As, Ca shares faces with 2 Ca, edges with 6 Ca and 6 Ag, and corners with 12 Ca (Ca–As–Ca 133°) and 6 Ag. Through its 3 As, Ag shares edges with 6 Ca, and corners with 6 Ca and 6 Ag (Ag–As–Ag 120°).", "The crystal lies 42 meV per atom above another structure of this formula, a measured one (COD 7209305) in space group P-62m. That structure has a formation energy of −0.902 eV per atom and 21.4 Å³ per atom, and is listed with 9 atoms in its primitive cell. On its own mesh of k-points, that structure's gap is 0.3 eV in r²SCAN (a full calculation, which looks between those k-points, may find it up to 1 eV narrower, or closed).", "No lower state came from starting with parallel spins.", "The band gap is direct, at Γ.", "In r²SCAN, a gap as narrow as this crystal's is often half the real one, or less."]}, "run_times": {"relaxation_and_ground_state": ["r²SCAN single point, 5 runs (6 atoms): from 5 s (320 k-points, light settings) to 15 s (320 k-points, spin-polarised, light settings) on 4 vCPUs (Intel Xeon), summing to 48 s.", "r²SCAN relaxation (6 atoms, 405 k-points, 4 steps): 8 s on 4 vCPUs (Intel Xeon).", "r²SCAN single point with band energies, 3 runs (6 atoms, 405 k-points): from 7 s (bands at 3 k-points) to 14 s (bands at 155 k-points) on 4 vCPUs (Intel Xeon), summing to 29 s.", "Together these used 5.7 vCPU-minutes."]}}